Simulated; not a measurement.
{"property": "the formation energy and dipole of a step, from a vicinal face", "crystal": "bcc W", "terrace": "(110)", "step": "the step along [1-10]", "vicinal_face": "(9 9 -2)", "PBEsol_sizes_ang": {"terraces' width": 14.2, "step's period": 4.46, "step's height": 2.23}, "series": ["The step along [1-10] on W(110), by the terraces' width", "The step along [1-10] between (110) terraces, on the (9 9 -2) faces of bcc crystals, by the crystal"], "method": "Plane-wave PAW DFT in VASP 6.6.1, in r²SCAN+rVV10, PBEsol, RPBE and LDA, with the dataset W_sv (made for PBE), a cutoff of 400 eV and 0.3 eV of first-order Methfessel–Paxton smearing, from which the energies are extrapolated to none. In rVV10, b is 11.95. PBEsol relaxed the atoms, keeping their symmetry, until no force passed 0.008 eV/Å, with rough real-space projectors and 12 k-points in the whole zone. Each method's energy is a single point on that structure, stretched to the method's own bulk lattice, on 64 k-points in PBEsol and as dense a mesh in the others. Each slab's energy includes a small correction for the truncation of its Ewald sum. The runs have no spin. There is no spin–orbit, zero-point or thermal term. No reconstruction was tried, though some real faces and edges have one.", "definitions": "A vicinal face is a regular staircase of terraces and steps, each one layer high. The step's energy is the face's energy less that of its terraces, for each period or length of step, so it includes the steps' interaction at this spacing. The terraces' part is read from a straight line through the energies of relaxed flat slabs of 4 to 12 layers, whose single points have 1505 k-points, at as many W atoms for the area projected on the terrace. That fit, and the mean that gives the terrace's work function, weight the thicker slabs more. The dipole is the fall in the work function from the flat terrace's, times the face's area for each period of step and the vacuum's permittivity, and is positive with its positive end outward. Each slab was cut from the bulk crystal with a centre of inversion, so that its two faces are alike, and no atom is held. Lengths are in Å, and atoms are listed from the outermost in. Neighbours are those within 3.28 Å as cut. An atom's move and the mean change in its distances to them are from the slab as cut. Its d centre is the mean energy of its filled d states, relative to the Fermi level.", "known_errors": "This method missed our check against 13 measured step energies, some of which are free energies at high temperature. r²SCAN+rVV10's median error was 17% (PBEsol 11%, LDA 14%, RPBE 41%), within our mark of 20%, but only 61% of clearly different pairs came in the right order, where we asked for 80%. Its eight values on Cu, Ag, Pt and Pb were all within 20%, and two on TiN(100) within 31%. On Nb(110) it was five times the measured value, whose surface probably held oxygen. Its dipoles were 28% under the measured one on Cu(111), and 76% under on Pt(111). In PBEsol tests, steps' energies on Cu(111), Cu(100), Ru(0001), Mo(110) and Ir(111) stayed within ±1.5% in slabs 16 to 24 Å thick. Al's were up to 17% higher at 18 Å than at 24 Å with a denser k-mesh and wider smearing, and their dipoles were up to 3.5 times as large, or of the other sign. From 24 to 36 Å, four of Al's then stayed within ±3%, though their dipoles still moved by 10 to 28%. One on Ir(110) varied by ±9% from 18 to 30 Å, one on Pb(100) by ±10% from 18 to 24 Å, and one on Pb(111) by ±13% from 18 to 36 Å. On wide terraces of Cu and Ag, a k-mesh 1.7 times as dense each way moved them by 1 to 3%. Relaxing in each method moved those on Cu, Ru, Mo and TiN(100) by at most 0.5%. None of 13 steps found a lower structure when shaken in a cell twice as long.", "step_energy_meV_per_period": {"r²SCAN+rVV10": 1129, "PBEsol": 1065, "RPBE": 939, "LDA": 1065}, "step_energy_meV_per_ang": {"r²SCAN+rVV10": 252.1, "PBEsol": 238.6, "RPBE": 207.5, "LDA": 239.7}, "agreement": "The methods agree on its sign, and their range is 18% of their mean.", "changes_in_PBEsol's_energy_per_period_in_numerical_checks": {"a slab about 13 Å thick in place of 18": "+20 meV (2%)", "a k-mesh about 1.25 times as coarse each way": "+1 meV (0%)", "the two flat slabs of the nearest thicknesses in place of the line through all": "-3 meV (0%)"}, "trial_with_spin": "In r²SCAN+rVV10, on the relaxation's k-mesh and begun with 1 μB on each transition-metal atom, the thinner slab kept no moment over 0.05 μB.", "vicinal_face's_surface_energy_J_per_m2": {"r²SCAN+rVV10": 4.098, "PBEsol": 3.797, "RPBE": 3.291, "LDA": 3.856}, "vicinal_face's_work_function_eV": {"r²SCAN+rVV10": 4.74, "PBEsol": 4.69, "RPBE": 4.46, "LDA": 4.86}, "step_dipole_debye_per_period": {"r²SCAN+rVV10": 0.389, "PBEsol": 0.352, "RPBE": 0.351, "LDA": 0.336}, "change_in_PBEsol's_dipole_on_the_thinner_slab": "-0.008 debye (2%)", "in_PBEsol": {"missing_neighbours_per_period_beyond_the_terraces'": 4.0, "estimate_from_the_terrace's_energy_and_square_roots_of_neighbour_counts_meV_per_period": 1792, "fall_in_the_step's_energy_by_relaxation_meV_per_period": 487, "slab": {"face": "(9 9 -2)", "atoms": {"W": 73}, "thickness_in_the_terrace's_layers": 8.1, "cell_ang": [[4.464, 0.0, 0.0], [0.0, 14.379, 0.0], [0.0, 0.0, 29.6]], "upper_face's_atoms_that_lack_neighbours": ["W at 0.00 12.83 23.40; 7 neighbours; moved by +0.00 -0.16 -0.22; bonds -4.1%; d centre -2.13 eV", "W at 2.23 11.35 23.24; 9 neighbours; moved by +0.00 -0.08 -0.13; bonds -2.1%; d centre -2.45 eV", "W at 0.00 9.81 23.02; 10 neighbours; moved by +0.00 -0.07 -0.11; bonds -1.7%; d centre -2.51 eV", "W at 2.23 8.30 22.81; 10 neighbours; moved by +0.00 -0.01 -0.08; bonds -1.3%; d centre -2.41 eV", "W at 0.00 6.76 22.56; 10 neighbours; moved by +0.00 +0.01 -0.08; bonds -1.3%; d centre -2.42 eV", "W at 2.23 5.24 22.32; 10 neighbours; moved by +0.00 +0.04 -0.07; bonds -1.1%; d centre -2.40 eV", "W at 0.00 3.67 22.08; 10 neighbours; moved by +0.00 +0.03 -0.07; bonds -1.0%; d centre -2.41 eV", "W at 2.23 2.11 21.86; 10 neighbours; moved by +0.00 +0.04 -0.04; bonds -0.9%; d centre -2.39 eV", "W at 0.00 0.54 21.67; 11 neighbours; moved by +0.00 +0.02 +0.01; bonds -0.4%; d centre -2.56 eV", "W at 2.23 13.39 21.51; 13 neighbours; moved by +0.00 +0.05 +0.09; bonds -0.4%; d centre -2.81 eV"]}}, "terrace's_surface_energy_J_per_m2": {"r²SCAN+rVV10": 3.865, "PBEsol": 3.574, "RPBE": 3.1, "LDA": 3.631}, "terrace's_work_function_eV": {"r²SCAN+rVV10": 4.97, "PBEsol": 4.9, "RPBE": 4.66, "LDA": 5.06}, "bulk_lattices_ang": {"r²SCAN+rVV10": {"a": 3.168}, "PBEsol": {"a": 3.156}, "RPBE": {"a": 3.198}, "LDA": {"a": 3.142}}, "run_times": ["r²SCAN+rVV10 fit of a bulk lattice, in VASP (1 atoms): 93 s on 16 vCPUs (AMD EPYC).", "PBEsol fit of a bulk lattice, in VASP (1 atoms): 35 s on 16 vCPUs (AMD EPYC).", "RPBE fit of a bulk lattice, in VASP (1 atoms): 32 s on 16 vCPUs (AMD EPYC).", "LDA fit of a bulk lattice, in VASP (1 atoms): 31 s on 16 vCPUs (AMD EPYC).", "PBEsol relaxation of a slab, in VASP, 2 runs (52 to 73 atoms): 1,625 to 3,521 s each on 32 vCPUs (AMD EPYC).", "r²SCAN+rVV10 single point of a slab, in VASP, 2 runs (52 to 73 atoms): 1,224 to 7,847 s each on 32 vCPUs (AMD EPYC).", "PBEsol relaxation of a slab, in VASP, 9 runs (4 to 12 atoms): 113 to 1,343 s each on 16 vCPUs (AMD EPYC, Intel Xeon).", "r²SCAN+rVV10 single point of a slab, in VASP, 9 runs (4 to 12 atoms): 396 to 3,182 s each on 16 vCPUs (AMD EPYC, Intel Xeon).", "PBEsol single point of a slab, in VASP, 3 runs (52 to 73 atoms): 1,875 to 5,490 s each on 32 vCPUs (AMD EPYC, Intel Xeon).", "PBEsol single point of a slab, in VASP, 9 runs (4 to 12 atoms): 134 to 1,195 s each on 16 vCPUs (AMD EPYC, Intel Xeon).", "RPBE single point of a slab, in VASP (73 atoms): 4,893 s on 32 vCPUs (AMD EPYC).", "RPBE single point of a slab, in VASP, 9 runs (4 to 12 atoms): 177 to 1,375 s each on 16 vCPUs (AMD EPYC, Intel Xeon).", "LDA single point of a slab, in VASP (73 atoms): 3,736 s on 32 vCPUs (Intel Xeon).", "LDA single point of a slab, in VASP, 9 runs (4 to 12 atoms): 132 to 1,572 s each on 16 vCPUs (AMD EPYC)."]}